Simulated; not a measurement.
{"formula": "CaGe", "space_group": "Cmcm", "property": "orbital make-up of the electronic states", "method": {"name": "r²SCAN, with Löwdin's projections of the states", "program": "our DFT code", "known_error": "In our tests on 61 crystals, our DFT code and VASP agreed within 0.05 eV on a centre and 1 point on a share nine times in ten, but another choice of orbitals often changes a share by 10 to 60% of itself, and typically moves a centre by 0.1 eV, or by 0.3 for an early metal's d and 0.7 for a metal's p."}, "notes": ["Our DFT code projects the states on free atoms' orbitals, made orthogonal by Löwdin's method, and our own script averages over energy, so counts and shares are approximate.", "A shell's centre is the mean energy of the middle 80% of its filled states, over all its element's atoms, and its marks are the means around their 10% and 90% points. Its count includes its share of the bonds, so a formally empty shell has one too.", "Energies are from the Fermi level, and states are counted down to −17 eV. A shell may have gaps between its marks, so its centre is a mean and needn't be a level. Weight in a distant band can pull a mark far out, and the centre too.", "Densities of states are of both spins, and are converged to about 5%, except beside narrow peaks and in dips. Those at the Fermi level are averaged over about 0.1 eV, so beside a steep edge they take in its tail.", "The rest of the states lies in shells that aren't named, such as most elements' outer s, or in no orbital, as between the atoms. Most metals' empty p shells aren't projected on, so their neighbours' counts and shares take in part of that weight.", "The empty d shell of Ca is projected on for the shares, and not for the counts.", "The d shell of Ca is wide enough to take in part of the neighbours' states, so its weight at the Fermi level can be too high.", "The remaining notes are on the crystal's structure and ground state.", "A crystal with this formula and space group has been made, but this one began from another, predicted structure, and needn't have the same arrangement of atoms."], "caution": "The crystal's structure or ground state is in some doubt; see the notes after the results.", "values": {"filled_shells": {"Ge 4s": {"electrons_per_atom": 1.6, "centre_eV": -8.52, "lower_mark_eV": -10.7, "upper_mark_eV": -4.7}, "Ge 4p": {"electrons_per_atom": 3.6, "centre_eV": -2.47, "lower_mark_eV": -5.8, "upper_mark_eV": -1.0}}, "states_at_the_fermi_level_per_eV_per_atom": 0.39, "mean_states_per_eV_per_atom_in_ranges_from_the_fermi_level": {"−1.5 to 0 eV": 0.3, "−0.3 to 0 eV": 0.3, "0 to 0.3 eV": 0.38, "0 to 1.5 eV": 0.45}, "shares_at_the_fermi_level_percent": {"Ca 3d": 50, "Ge 4p": 36, "Ge 4s": 4, "the rest": 10}, "states_at_the_fermi_level_per_eV_per_atom_of_its_element": {"Ca 3d": 0.39, "Ge 4s": 0.029, "Ge 4p": 0.28}}, "structure": {"cell": {"a": 4.55, "b": 13.316, "c": 6.513}, "sites": [["Ca", "4c", 0, 0.0438, 0.25], ["Ca", "4c", 0, 0.7756, 0.25], ["Ge", "8f", 0, 0.4037, 0.0548]], "relaxed_in": "r²SCAN", "starting_structure": "a calculated one from the Alexandria database"}, "ground_state": {"method": "r²SCAN", "program": "our DFT code", "energy_above_hull_meV_per_atom": 17, "magnetic_order": "none"}, "notes_on_the_results": {"notes": ["Within 1.5 eV of the Fermi level the density of states, per eV and atom and averaged over about 0.1 eV, is highest (0.74) at +0.90 eV. Within 1.5 eV of the Fermi level it is lowest (0.21) at −0.60 eV.", "The remaining notes are on the crystal's structure and ground state.", "The crystal lies 17 meV per atom above another structure of this formula, one from the Materials Project in space group Cmcm too but with its atoms arranged differently."]}, "run_times": {"this_property": ["Our DFT code, r²SCAN single point with density of states, 2 runs (8 atoms, 384 k-points, 2,250-point k-mesh for the density of states): 27 to 29 s each on 16 vCPUs.", "Of these, the runs added for the analysis of the shells (methods run: r²SCAN) used 7.7 vCPU-minutes.", "Of these, the runs added for the analysis of the Fermi level (methods run: r²SCAN) used 7.2 vCPU-minutes.", "A calculation may also rest on runs that weren't added for it."]}}